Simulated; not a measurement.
{"formula": "Ga7AlP8", "space_group": "F-43m", "property": "a calculation that gave no result", "of": {"calculation": "a search for hops corrected by DFT", "settings": {"ion": "P", "by": "interstitial", "charge": 0, "directions": 1}}, "method": {"name": "a search for hops corrected by DFT, for the crystal as relaxed in r²SCAN", "program": "UPET 0.3.1, and the DFT code"}, "notes": ["The remaining notes are on the crystal's structure and ground state.", "The gap in r²SCAN is typically 20 to 30% too narrow, by our tests."], "structure": {"cell": {"a": 10.912}, "sites": [["Ga", "4a", 0, 0, 0], ["Ga", "24g", 0.0001, 0.25, 0.25], ["Al", "4b", 0.5, 0.5, 0.5], ["P", "16e", 0.375, 0.375, 0.375], ["P", "16e", 0.875, 0.875, 0.875]], "relaxed_in": "r²SCAN", "starting_structure": "an ordered model of a disordered alloy, made by putting other elements into a structure from the Materials Project or the Crystallography Open Database and relaxing it with the learned potential PET-OMat"}, "ground_state": {"method": "r²SCAN", "program": "dft", "energy_above_hull_meV_per_atom": 2, "magnetic_order": "none"}, "notes_on_the_results": {"notes": ["No barrier is given for interstitial P in a neutral cell, since DFT didn't settle the saddle in 10 steps from the learned potential's structure. The search ran in the learned potential PET-MAD, in a supercell of 64 atoms that repeats every 10.9 Å, with the crystal's lattice held. The supercell is neutral, but its interstitial may pass charge to the crystal's bands, and a real one may be charged. As the potential relaxes it in this supercell, without DFT, the interstitial can rest in several forms. Form A is a pair of P atoms 2.11 Å apart that share one P1 site. Form B, which is 0.08 eV higher, is at (0.20, 0.10, 0.70), with 1 Ga at 2.20 Å, 2 more Ga at 2.93 Å and 1 Al at 3.09 Å. Form C, which is 0.09 eV higher, is at (0.04, 0.14, 0.70), with 1 Ga at 2.20 Å and 1 Al at 2.76 Å. Form D, which is 0.17 eV higher, is at (0.11, 0.70, 0.70), with 1 Ga at 2.20 Å and 2 P at 2.21 Å. In r²SCAN, form A is the lowest, and form C is 0.04 eV higher, form B is 0.42 eV higher and form D is 0.65 eV higher. As DFT relaxed form C, an atom moved 1.0 Å, so its energy may be another form's. Energies are counted from the interstitial's lowest form, and the potential's values, in the same supercell, are in brackets. Those, and the lengths of the hops, come from structures that the potential relaxed and DFT didn't. The interstitial's hops calculated in r²SCAN are one from form B to form B, of 1.64 Å along ⟨110⟩, with its saddle at 0.38 eV (0.51); one from form C to form B, of 1.71 Å, at 0.44 eV (0.51); one from form A to form C, in which 2 atoms move together, by 1.70 and 1.12 Å, at 2.69 eV (0.39). DFT's steps broke off before they had settled the saddle at 0.38 eV, the saddle at 0.44 eV and the saddle at 2.69 eV, so each of those energies is only the last step's, and is no result. The potential's own energies, on structures that it relaxed and DFT didn't, give 0.51 eV in this supercell. DFT has no energy for the saddle that limits the path, and each figure that it has comes from a run that broke down, so it is no result. For such a defect a potential can be much farther from DFT than for a simple ion in a salt. In the supercell the potential has 0.51 eV for the saddle that limits its own easiest path, and on the same structures, with no atom moved, a second potential, PET-OMat, has 0.32 eV."]}, "run_times": {"this_calculation": ["The learned potential PET-MAD, relaxations and nudged elastic bands for an interstitial's hops (65 atoms, at least 12 paths, minima and saddles relaxed again with 257 atoms): 36 min on 16 vCPUs (Intel Xeon).", "The learned potential PET-MAD, finite-difference Hessian to precondition DFT's steps, 7 runs (65 atoms): 36 to 44 s each on 4 vCPUs (Intel Xeon), summing to 4.8 min.", "r²SCAN single point, 57 runs (65 atoms, 1 k-point, spin-polarised): 35 to 51 s each on 4 vCPUs (AMD EPYC), summing to 38 min.", "Together these used 12 vCPU-hours."]}}